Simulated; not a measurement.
{"formula": "Al2Te5", "space_group": "Cmc2_1", "property": "electric field gradients and quadrupole couplings", "method": {"name": "r²SCAN+rVV10", "program": "dft", "known_error": "In our tests on 74 crystals, 83 quadrupole couplings of various elements lay typically 10% from the measured ones, and within 25% four times in five, though small ones can be far off."}, "notes": ["The gradients are for atoms at rest. Vzz is the tensor's principal value of largest size. A coupling is the size of eQVzz/h, for the isotope's tabulated quadrupole moment Q (Stone, IAEA, INDC(NDS)-0833, 2021). A site's number counts its element's sites in the structure's order.", "Spin–orbit coupling is left out, which can move the gradients at and beside Te. In our tests it moved some heavy elements' by next to nothing, and Bi's in Bi₂Se₃ by over half.", "The remaining notes are on the crystal's structure and ground state.", "The gap in r²SCAN+rVV10 is typically 20 to 30% too narrow, by our tests.", "With spin–orbit coupling a gap in r²SCAN+rVV10 is usually too narrow, so it needn't be nearer the real one than the gap without."], "caution": "Some of these results are doubtful; see the notes after them.", "values": {"sites": {"Al1": {"Vzz_1e21_V_per_m2": -1.58, "asymmetry": 0.0, "Vzz_axis": "towards a neighbouring Te", "isotope": "27Al", "quadrupole_coupling_size_MHz": 5.6, "highest_NQR_line_MHz": 1.68}, "Al2": {"Vzz_1e21_V_per_m2": -1.55, "asymmetry": 0.13, "Vzz_axis": "towards a neighbouring Te", "isotope": "27Al", "quadrupole_coupling_size_MHz": 5.49, "highest_NQR_line_MHz": 1.64}, "Te1": {"Vzz_1e21_V_per_m2": -9.34, "asymmetry": 0.85}, "Te2": {"Vzz_1e21_V_per_m2": 4.88, "asymmetry": 0.44}, "Te3": {"Vzz_1e21_V_per_m2": -5.06, "asymmetry": 0.96}, "Te4": {"Vzz_1e21_V_per_m2": -99.4, "asymmetry": 0.07}, "Te5": {"Vzz_1e21_V_per_m2": -10.2, "asymmetry": 0.69}}}, "structure": {"cell": {"a": 4.163, "b": 16.017, "c": 13.818}, "sites": [["Al", "4a", 0, 0.002, 0], ["Al", "4a", 0, 0.3867, 0.3529], ["Te", "4a", 0, 0.0153, 0.8073], ["Te", "4a", 0, 0.146, 0.5717], ["Te", "4a", 0, 0.2406, 0.2747], ["Te", "4a", 0, 0.307, 0.9225], ["Te", "4a", 0, 0.4003, 0.5465]], "relaxed_in": "r²SCAN+rVV10", "starting_structure": "a guess, made by putting other elements into another crystal's structure, and relaxing or resizing it with learned potentials"}, "ground_state": {"method": "r²SCAN+rVV10", "program": "dft", "energy_above_hull_meV_per_atom": 0, "magnetic_order": "none"}, "notes_on_the_results": {"notes": ["By Löwdin's projections, Al1's p orbital along the axis of Vzz holds 0.63 electrons, and the two across it 0.59 each on average; Al2's p orbital along the axis of Vzz holds 0.63 electrons, and the two across it 0.59 each on average. These counts move charge from anions to cations, so they compare only between sites with like neighbours, and to about 0.03 electron. In our tests an imbalance of under 0.2 electron followed the gradient poorly.", "Where the asymmetry is near 1, Vzz's sign and axis say little."]}, "run_times": {"this_property": ["r²SCAN+rVV10 single point with electric field gradients (14 atoms, 96 k-points): 18 s on 16 vCPUs (AMD EPYC).", "r²SCAN+rVV10 single point (14 atoms, 96 k-points): 23 s on 16 vCPUs (AMD EPYC).", "Together these used 11 vCPU-minutes."]}}